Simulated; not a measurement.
{"formula": "NaTl2Br3", "space_group": "Immm", "property": "electric field gradients and quadrupole couplings", "method": {"name": "r²SCAN+rVV10", "program": "dft", "known_error": "In our tests on 74 crystals, 83 quadrupole couplings of various elements lay typically 10% from the measured ones, and within 25% four times in five, though small ones can be far off."}, "notes": ["The gradients are for atoms at rest. Vzz is the tensor's principal value of largest size. A coupling is the size of eQVzz/h, for the isotope's tabulated quadrupole moment Q (Stone, IAEA, INDC(NDS)-0833, 2021). A site's number counts its element's sites in the structure's order.", "Spin–orbit coupling is left out, which can move the gradients at and beside Tl. In our tests it moved some heavy elements' by next to nothing, and Bi's in Bi₂Se₃ by over half.", "We haven't compared a gradient at Tl with measurement, so the known error doesn't cover it.", "The remaining notes are on the crystal's structure and ground state.", "Without spin–orbit coupling, the gap in r²SCAN+rVV10 of a halide of Tl or Pb is typically about 10% too narrow.", "With spin–orbit coupling a gap in r²SCAN+rVV10 is usually too narrow, so it needn't be nearer the real one than the gap without."], "caution": "Some of these results are doubtful; see the notes after them.", "structure": {"cell": {"a": 4.333, "b": 6.415, "c": 13.996}, "sites": [["Na", "2a", 0, 0, 0], ["Tl", "4i", 0, 0, 0.3285], ["Br", "2d", 0.5, 0, 0.5], ["Br", "4j", 0.5, 0, 0.1423]], "relaxed_in": "r²SCAN+rVV10", "starting_structure": "a calculated one from the Alexandria database"}, "values": {"sites": {"Na": {"Vzz_1e21_V_per_m2": 0.64, "asymmetry": 0.37, "isotope": "23Na", "quadrupole_coupling_size_MHz": 1.61, "highest_NQR_line_MHz": 0.825}, "Tl": {"Vzz_1e21_V_per_m2": 4.75, "asymmetry": 0.41}, "Br1": {"Vzz_1e21_V_per_m2": 4.5, "asymmetry": 0.88, "Vzz_axis": "along c", "isotope": "79Br", "quadrupole_coupling_size_MHz": 33.6, "highest_NQR_line_MHz": 18.8}, "Br2": {"Vzz_1e21_V_per_m2": 2.31, "asymmetry": 0.33, "Vzz_axis": "along b (towards a neighbouring Tl)", "isotope": "79Br", "quadrupole_coupling_size_MHz": 17.3, "highest_NQR_line_MHz": 8.79}}}, "ground_state": {"method": "r²SCAN+rVV10", "program": "dft", "energy_above_hull_meV_per_atom": 37, "magnetic_order": "none"}, "notes_on_the_results": {"notes": ["By Löwdin's projections, Br1's p orbital along the axis of Vzz holds 1.76 electrons, and the two across it 1.85 each on average; Br2's p orbital along the axis of Vzz holds 1.78 electrons, and the two across it 1.85 each on average. These counts move charge from anions to cations, so they compare only between sites with like neighbours, and to about 0.03 electron. In our tests an imbalance of under 0.2 electron followed the gradient poorly.", "Where the asymmetry is near 1, Vzz's sign and axis say little."]}, "run_times": {"this_property": ["r²SCAN+rVV10 single point with electric field gradients (6 atoms, 192 k-points): 18 s on 4 vCPUs (Intel Xeon).", "r²SCAN+rVV10 single point (6 atoms, 192 k-points): 16 s on 4 vCPUs (Intel Xeon).", "Together these used 2.3 vCPU-minutes."]}}